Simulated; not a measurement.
{"formula": "Nb2O3F3", "space_group": "R-3m", "property": "surface energy and work function", "of": {"face": "(0 0 0 1)", "termination": "half a plane of F, with Nb at 1.33 Å beneath it as cut"}, "method": {"name": "r²SCAN on a slab", "program": "dft", "known_error": "In our r²SCAN tests, work functions were 0.2 eV too low on average and up to 0.7 (37 faces of 16 crystals), and five elements' mean surface energies within 21% of measurement; compounds' are untested."}, "notes": ["The slab was started in the crystal's magnetic order, and no other was tried at the face.", "The surface stress is rough: in our test on one face of a metal, it went from 0.8 to 1.9 N/m with the mesh and the thickness.", "The cut leaves half of one plane on each side, and a face that ends in a whole plane can have very different values.", "The cut breaks 11.0 Nb–F (2.10 Å) bonds per nm², for the two new faces together.", "The slab is bare and stoichiometric. A learned potential (PET-OMat) chose its cut and starting positions, from which r²SCAN relaxed it. A reconstruction may have been missed, and no other thickness was tried."], "caution": "Some of these results are doubtful; see the notes after them.", "structure": {"cell": {"a": 5.608, "c": 13.742}, "sites": [["Nb", "6c", 0, 0, 0.2363], ["O", "9d", 0.5, 0, 0.5], ["F", "9e", 0.5, 0, 0]], "relaxed_in": "r²SCAN", "starting_structure": "a guess, made by putting other elements into another crystal's structure, and relaxing or resizing it with learned potentials", "slab": {"atoms": 48, "thickness_A": 13.7, "surface_cell": {"a": 5.61, "b": 9.71, "gamma": 90.0}}}, "values": {"surface_energy_J_per_m2": 0.7, "work_function_eV": 5.22, "tensile_surface_stress_averaged_over_directions_N_per_m": -0.9, "outer_atoms_move_out_from_slab_middle_A": {"F": {"least": -0.23, "greatest": 0.4}}}, "ground_state": {"method": "r²SCAN", "program": "dft", "energy_above_hull_meV_per_atom": 0, "magnetic_order": "none"}, "notes_on_the_results": {"notes": ["Relaxing moves F atoms by up to 1.6 Å, so the values are of a face that has rearranged, and may no longer end as it was cut.", "The final run, on a finer mesh than the relaxation's, leaves forces of up to 0.12 eV/Å, so the moves are rough."]}, "run_times": {"this_property": ["The learned potential PET-OMat, first guess at the structure, which DFT may not use (8 atoms): 10 s on 4 vCPUs (Intel Xeon).", "The learned potential PET-OMat, screening and relaxations of candidate slabs, 3 runs (at most 96 atoms): from 65 s (1 face) to 15 min (13 faces) on 16 vCPUs (AMD EPYC), summing to 18 min.", "r²SCAN relaxation in a fixed cell, 3 runs (48 atoms, spin-polarised, cell with vacuum): from 4.0 min (28 k-points, 11 steps) to 4.8 min (28 k-points, 9 steps) on 16 vCPUs (AMD EPYC), summing to 13 min.", "r²SCAN single point, 6 runs (spin-polarised): from 46 s (16 atoms, 833 k-points) to 3.6 min (48 atoms, 60 k-points, cell with vacuum) on 16 vCPUs (AMD EPYC), summing to 13 min.", "Together these used 12 vCPU-hours.", "These runs were for 3 cuts of its faces together."]}}